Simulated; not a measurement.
{"formula": "Na3NpZr2S6", "space_group": "C2/m", "property": "Mössbauer parameters", "of": {"nucleus": "237Np"}, "method": {"name": "r²SCAN", "program": "dft", "known_error": "In our tests its isomer shifts missed 6 measured ones by 6 mm/s on average, of a range of 92."}, "notes": ["The parameters are for atoms at rest. They are calculated with harder PAW data than usual. Velocities are for the γ ray of 59.54 keV. The coupling is eQVzz, for the ground level's tabulated quadrupole moment Q of +3886 mb (Stone, IAEA, INDC(NDS)-0833, 2021).", "The isomer shift is against NpAl₂, from the density at the nucleus by a straight line that is fitted to the measured shifts of 6 sites. So few sites, of which only one is in a metal, make the known error itself unsure. The one of Np(VI) was missed by 16 mm/s when it was left out of the fit. We haven't compared this nucleus's calculated couplings with measured ones.", "Spin–orbit coupling is left out, which can move the gradients at and beside Np. In our tests it moved some heavy elements' by next to nothing, and Bi's in Bi₂Se₃ by over half.", "The gradients are those of the magnetic state, whose order, uneven filling of the orbitals or slight distortion can give a site a gradient or an asymmetry that the structure's symmetry forbids.", "The remaining notes are on the crystal's structure and ground state.", "A partly filled 5f shell has several states in r²SCAN, and a calculation can end in one that is up to 0.1 eV per atom above the lowest, with another gap and another ranking of the magnetic orders. In our tests, r²SCAN's volumes for metals with moments on uranium, plutonium or americium ran from 6% too small to 15% too large.", "The ground state's moments on neptunium are the spins alone, without the orbital moments that spin–orbit coupling brings. The real moments on neptunium, and their order, may be quite different, and in many such metals they vanish.", "DFT can miss strong correlation in the 5f bands of neptunium, so the real states at the Fermi level may be quite different.", "r²SCAN can give a metal moments that are too large, or that the real one lacks, and can choose the wrong order."], "structure": {"cell": {"a": 6.588, "b": 11.42, "c": 7.072, "beta": 108.21}, "sites": [["Na", "2a", 0, 0, 0], ["Na", "4g", 0, 0.3368, 0], ["Np", "2d", 0, 0.5, 0.5], ["Zr", "4h", 0, 0.1672, 0.5], ["S", "4i", 0.2253, 0, 0.7279], ["S", "8j", 0.2518, 0.3246, 0.728]], "relaxed_in": "r²SCAN", "starting_structure": "a calculated one from the Alexandria database"}, "values": {"sites": {"Np": {"isomer_shift_mm_per_s": 15, "quadrupole_coupling_mm_per_s": null}}}, "ground_state": {"method": "r²SCAN", "program": "dft", "energy_above_hull_meV_per_atom": 32, "magnetic_order": "antiferromagnetic"}, "notes_on_the_results": {"notes": ["At Np the calculation gives a quadrupole coupling eQVzz of +17.68 mm/s, from Vzz = +9.04 at 56° to its shortest bond (to S) and η = 0.10, with Vzz in 10²¹ V/m².", "No quadrupole coupling is given as a value, since the f shell may be partly filled, and this calculation can't be relied on for which of its orbitals are filled.", "No hyperfine field is given, since at Np it usually comes mostly from the 5f electrons' orbital moment, which needs spin–orbit coupling."]}, "run_times": {"this_property": ["r²SCAN single point with electric field gradients, 2 runs (24 atoms, spin-polarised, 800 eV cutoff): 9.5 min (180 k-points) and 54 min (384 k-points) on 16 vCPUs (Intel Xeon)."]}}